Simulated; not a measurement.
{"material": "amorphous SiO₂/largely crystalline HfO₂ with an oxide layer of 75% Li and 25% Ba", "family": "dipole layers between amorphous silica and largely crystalline hafnia", "design": {"dopant": "Li", "codopant": "Ba", "share": 25}, "added_cations_1e14_per_cm2": {"Ba": 1.81, "Li": 5.44}, "method": "Learned potentials made this structure. NEP89 quenched the two films, and PET-MAD relaxed them, and then, with every mass set to 25 u, melted the middle of the stack at 5000 K, held it at 3200 K for 4.5 ps, cooled it to 1400 K in 9 ps and then to 100 K, and relaxed it. r²SCAN at 500 eV (PAW, Γ point, dipole correction) then relaxed it for up to 12 steps, towards 0.12 eV/Å. Atoms tagged 0 stayed where the potentials put them, and those tagged 2 moved as one body. The undoped stacks' and crystalline oxides' values were calculated beforehand in the DFT code, with the same PAW files. A threshold shift is the vacuum step of a blank, which is the same stack with a layer of HfO₂, less this stack's.", "check_against_measurements": "This method missed its check: for six elements, differences between mean shifts were 0.32 V off, where 0.25 was allowed and predicting no change gives 0.44. That supports a large change's direction, and not its size. The other quantities are unchecked. No measured shift was compared for Ba. No measured shift was compared for Li.", "limits": "There is no silicon channel, gate metal or fixed charge, and the layer was put at the interface by hand. The potentials have no explicit long-range electrostatics. PET-MAD's energies favour large dipoles more than r²SCAN's do, so it probably exaggerates differences between layers. The slab's free faces can set its gap. The melt's height is fixed by an assumed volume for each oxide, which the added thickness mostly repeats.", "note": "This is one small glass. Its step scatters from glass to glass by 0.6 to 1.2 V, depending on the layer, so only the mean of many is a prediction. A state's shares are as the DFT code divides it among the atoms, and another division would give other shares.", "zero_of_the_shifts": "The blank only adds HfO₂ to HfO₂, which should shift nothing, yet its vacuum step lies 0.26 ± 0.05 V from that of the stack with no layer, for an unknown cause. So the zero of these shifts is unsure by about that much, and those from the blank were mostly more negative than the measured ones.", "threshold_shift_of_all_cells_V": {"mean": -1.077, "standard_error": 0.077, "cells": 126, "mean_from_the_stack_with_no_layer": -0.805}, "r2SCAN": {"vacuum_step_hafnia_less_silica_eV": -1.315, "slab_gap_eV": 4.393, "highest_filled_state_shares": {"Si": 0.03, "O": 0.94, "Hf": 0.0, "Ba": 0.0, "Li": 0.03}, "lowest_empty_state_shares": {"Si": 0.0, "O": 0.4, "Hf": 0.6, "Ba": 0.0, "Li": 0.0}, "threshold_shift_V": -0.165, "largest_force_left_eV_per_angstrom": 0.083, "dopants": {"Ba": {"effective_coordination_number": 6.01, "oxygen_bond_angstrom": 2.728, "share_of_its_oxygens_on_Si": 0.75, "share_of_its_oxygens_on_Hf": 0.5}, "Li": {"effective_coordination_number": 2.68, "oxygen_bond_angstrom": 1.905, "share_of_its_oxygens_on_Si": 0.86, "share_of_its_oxygens_on_Hf": 0.21}}, "Si_O_Si_bridges": 41, "oxygens_on_one_Si": 14, "O_O_bonds": 0}, "structure_from_the_learned_potentials": {"cell_angstrom": [10.5, 10.5, 28.0], "elements": "Si O Si O O O O O O Si O O Si O O O Si O O O Si O O O Si O O O O O Si O Si Si Si Si Si Si O O O O O Si Si O O O Si O O Si O Si Si O O Si O Si O O O O Si O O O O O Si O O Hf O O O O O O O O Hf Hf O Hf O O Hf O O O O O O O O O Hf Hf Hf Hf Hf Hf Hf O Hf O O O O O Hf Hf Hf Hf O O O Hf O O O Hf O O O Hf O O O O O Hf Hf O O O O Hf O Hf O O Ba Li Li Li Li Li O O Li Ba O O O", "tags": "0010100110000100011111110000010100001110001101101101011001100100011011102112212211121121212121122212121112211112112122112222112222121221121212211111111111111", "positions_angstrom": [[4.132, 8.754, 5.892], [2.688, 8.373, 5.19], [8.328, 9.457, 14.002], [7.721, 10.191, 6.253], [8.986, 8.207, 13.131], [3.812, 10.216, 6.5], [1.936, 1.716, 6.01], [4.045, 3.042, 10.193], [3.832, 8.908, 12.245], [5.612, 3.394, 6.604], [0.353, 2.418, 8.1], [10.269, 0.332, 6.606], [8.254, 7.881, 8.427], [9.577, 2.994, 10.248], [8.756, 3.938, 7.862], [3.432, 5.638, 8.31], [9.342, 2.672, 8.694], [1.601, 2.145, 10.467], [2.809, 6.437, 11.953], [6.417, 2.388, 10.802], [3.935, 7.527, 11.398], [6.171, 4.956, 10.203], [6.801, 1.853, 15.356], [1.335, 6.267, 9.808], [0.407, 1.832, 6.562], [3.043, 1.366, 8.28], [9.001, 9.326, 8.41], [4.945, 4.82, 6.18], [0.233, 7.231, 5.511], [0.069, 6.746, 11.984], [9.237, 6.753, 5.95], [3.486, 7.802, 9.855], [8.638, 3.799, 6.235], [2.546, 6.866, 8.935], [3.883, 5.871, 6.755], [1.753, 7.31, 6.037], [1.346, 5.925, 11.388], [5.796, 3.173, 15.292], [3.495, 0.383, 10.54], [9.83, 2.774, 5.735], [2.514, 5.866, 5.86], [5.71, 3.415, 8.208], [10.38, 2.276, 12.588], [0.549, 10.267, 15.412], [7.04, 8.724, 6.034], [6.67, 4.551, 15.281], [9.722, 10.307, 14.456], [8.46, 1.379, 8.216], [5.665, 3.408, 9.852], [7.483, 10.42, 13.058], [4.424, 7.41, 6.78], [9.162, 6.581, 12.883], [5.634, 8.903, 5.23], [6.809, 6.298, 10.838], [0.406, 2.92, 11.243], [9.16, 6.843, 7.573], [8.917, 5.226, 5.522], [3.048, 1.775, 9.838], [7.713, 7.255, 9.825], [3.354, 1.25, 6.711], [6.888, 8.104, 7.556], [1.052, 4.378, 11.631], [7.098, 3.296, 5.938], [4.581, 2.198, 6.2], [8.854, 0.055, 7.366], [1.362, 9.904, 11.987], [3.356, 0.883, 13.033], [1.863, 7.658, 7.657], [7.896, 6.007, 12.022], [5.498, 7.077, 11.462], [2.904, 10.286, 11.947], [8.114, 7.74, 5.287], [9.212, 1.554, 22.756], [6.852, 1.493, 17.46], [8.104, 5.1, 19.093], [6.403, 1.551, 22.806], [9.212, 5.056, 22.753], [8.121, 8.51, 19.072], [1.473, 3.303, 20.994], [3.968, 8.552, 22.757], [5.417, 3.196, 16.939], [0.15, 5.047, 19.014], [1.65, 8.429, 17.387], [0.007, 10.301, 22.382], [8.044, 3.294, 17.264], [4.197, 3.282, 18.662], [3.963, 1.559, 22.752], [5.375, 5.014, 18.751], [7.84, 1.553, 21.283], [5.69, 6.876, 17.043], [4.004, 6.802, 20.797], [4.623, 2.886, 14.266], [9.218, 8.554, 22.756], [5.421, 8.575, 18.851], [2.864, 6.741, 17.202], [3.96, 5.056, 22.757], [6.402, 5.052, 22.807], [3.998, 3.31, 20.797], [6.835, 5.143, 17.294], [5.257, 6.803, 22.382], [6.91, 8.566, 17.319], [2.591, 5.054, 21.281], [9.452, 3.322, 18.695], [9.488, 6.785, 18.688], [4.32, 6.833, 18.642], [6.723, 3.303, 20.993], [0.01, 6.803, 22.378], [0.365, 6.677, 17.056], [8.102, 10.371, 17.285], [8.125, 1.565, 19.169], [0.136, 1.573, 18.853], [9.249, 3.302, 20.799], [1.561, 5.039, 17.587], [1.586, 1.622, 17.43], [7.84, 5.053, 21.282], [4.245, 10.274, 18.657], [9.252, 10.301, 20.799], [1.153, 5.054, 22.804], [8.205, 6.754, 17.091], [9.475, 10.311, 18.719], [1.152, 1.552, 22.81], [6.409, 8.554, 22.808], [6.726, 10.302, 20.99], [5.252, 3.303, 22.38], [5.37, 1.552, 18.875], [1.324, 1.2, 15.247], [6.728, 6.804, 20.996], [5.26, 10.301, 22.381], [1.476, 10.303, 20.994], [4.002, 10.3, 20.8], [0.153, 8.551, 18.787], [9.252, 6.804, 20.796], [2.78, 3.326, 17.162], [2.595, 8.554, 21.283], [2.589, 1.554, 21.283], [2.844, 1.604, 19.116], [2.861, 5.014, 19.151], [1.479, 6.805, 20.988], [0.214, 10.376, 17.02], [0.003, 3.302, 22.383], [0.293, 3.408, 17.035], [7.844, 8.553, 21.284], [1.159, 8.552, 22.806], [2.899, 8.518, 19.106], [9.183, 3.19, 14.695], [9.523, 6.778, 15.682], [0.119, 8.655, 12.016], [7.451, 1.178, 11.649], [4.615, 2.398, 12.353], [0.502, 0.675, 12.985], [7.474, 8.827, 15.233], [1.332, 8.869, 15.367], [2.858, 2.083, 14.338], [5.204, 10.245, 14.412], [9.437, 5.731, 14.18], [5.597, 10.27, 17.017], [2.784, 10.319, 17.253]]}, "structure_after_r2SCAN": {"cell_angstrom": [10.5, 10.5, 28.0], "elements": "Si O Si O O O O O O Si O O Si O O O Si O O O Si O O O Si O O O O O Si O Si Si Si Si Si Si O O O O O Si Si O O O Si O O Si O Si Si O O Si O Si O O O O Si O O O O O Si O O Hf O O O O O O O O Hf Hf O Hf O O Hf O O O O O O O O O Hf Hf Hf Hf Hf Hf Hf O Hf O O O O O Hf Hf Hf Hf O O O Hf O O O Hf O O O Hf O O O O O Hf Hf O O O O Hf O Hf O O Ba Li Li Li Li Li O O Li Ba O O O", "tags": "0010100110000100011111110000010100001110001101101101011001100100011011102112212211121121212121122212121112211112112122112222112222121221121212211111111111111", "positions_angstrom": [[4.132, 8.754, 5.892], [2.688, 8.373, 5.19], [8.376, 9.461, 14.002], [7.721, 10.191, 6.253], [9.033, 8.205, 13.145], [3.812, 10.216, 6.5], [1.936, 1.716, 6.01], [4.06, 3.047, 10.194], [3.872, 8.916, 12.234], [5.612, 3.394, 6.604], [0.353, 2.418, 8.1], [10.269, 0.332, 6.606], [8.254, 7.881, 8.427], [9.596, 3.014, 10.242], [8.756, 3.938, 7.862], [3.432, 5.638, 8.31], [9.342, 2.672, 8.694], [1.614, 2.15, 10.464], [2.82, 6.449, 11.96], [6.436, 2.376, 10.777], [3.949, 7.529, 11.391], [6.2, 4.949, 10.207], [6.845, 1.857, 15.352], [1.343, 6.254, 9.808], [0.407, 1.832, 6.562], [3.043, 1.366, 8.28], [9.001, 9.326, 8.41], [4.945, 4.82, 6.18], [0.233, 7.231, 5.511], [0.083, 6.74, 11.975], [9.237, 6.753, 5.95], [3.481, 7.807, 9.854], [8.638, 3.799, 6.235], [2.546, 6.866, 8.935], [3.883, 5.871, 6.755], [1.753, 7.31, 6.037], [1.365, 5.922, 11.388], [5.843, 3.181, 15.29], [3.511, 0.391, 10.534], [9.83, 2.774, 5.735], [2.514, 5.866, 5.86], [5.71, 3.415, 8.208], [10.398, 2.268, 12.576], [0.607, 10.271, 15.408], [7.04, 8.724, 6.034], [6.721, 4.555, 15.28], [9.77, 10.308, 14.461], [8.46, 1.379, 8.216], [5.677, 3.412, 9.848], [7.53, 10.409, 13.045], [4.424, 7.41, 6.78], [9.185, 6.58, 12.884], [5.634, 8.903, 5.23], [6.826, 6.297, 10.839], [0.421, 2.929, 11.238], [9.16, 6.843, 7.573], [8.917, 5.226, 5.522], [3.061, 1.782, 9.836], [7.722, 7.256, 9.827], [3.354, 1.25, 6.711], [6.888, 8.104, 7.556], [1.08, 4.375, 11.644], [7.098, 3.296, 5.938], [4.581, 2.198, 6.2], [8.854, 0.055, 7.366], [1.402, 9.906, 11.998], [3.411, 0.888, 13.026], [1.863, 7.658, 7.657], [7.91, 6.02, 12.03], [5.507, 7.071, 11.447], [2.943, 10.29, 11.947], [8.114, 7.74, 5.287], [9.282, 1.559, 22.748], [6.905, 1.495, 17.457], [8.168, 5.106, 19.083], [6.474, 1.556, 22.799], [9.283, 5.061, 22.746], [8.185, 8.513, 19.065], [1.544, 3.307, 20.987], [4.039, 8.557, 22.75], [5.464, 3.19, 16.931], [0.215, 5.052, 19.012], [1.707, 8.424, 17.38], [0.078, 10.306, 22.375], [8.096, 3.298, 17.262], [4.252, 3.287, 18.653], [4.034, 1.564, 22.744], [5.437, 5.012, 18.738], [7.911, 1.558, 21.276], [5.743, 6.885, 17.042], [4.075, 6.806, 20.79], [4.67, 2.898, 14.263], [9.289, 8.559, 22.749], [5.482, 8.582, 18.854], [2.923, 6.746, 17.2], [4.031, 5.061, 22.75], [6.472, 5.057, 22.8], [4.068, 3.314, 20.79], [6.891, 5.153, 17.285], [5.328, 6.808, 22.375], [6.965, 8.573, 17.321], [2.662, 5.059, 21.274], [9.511, 3.327, 18.686], [9.549, 6.791, 18.679], [4.378, 6.835, 18.634], [6.794, 3.308, 20.986], [0.08, 6.808, 22.371], [0.42, 6.68, 17.05], [8.156, 10.377, 17.282], [8.187, 1.572, 19.159], [0.2, 1.576, 18.85], [9.32, 3.306, 20.792], [1.617, 5.043, 17.585], [1.638, 1.632, 17.426], [7.91, 5.058, 21.275], [4.299, 10.282, 18.648], [9.322, 10.306, 20.791], [1.224, 5.058, 22.797], [8.262, 6.761, 17.083], [9.532, 10.318, 18.712], [1.223, 1.557, 22.803], [6.48, 8.559, 22.801], [6.797, 10.307, 20.983], [5.323, 3.308, 22.373], [5.432, 1.56, 18.874], [1.378, 1.204, 15.235], [6.798, 6.809, 20.989], [5.33, 10.306, 22.374], [1.547, 10.308, 20.987], [4.073, 10.304, 20.792], [0.215, 8.562, 18.776], [9.323, 6.809, 20.789], [2.836, 3.329, 17.155], [2.666, 8.559, 21.276], [2.66, 1.558, 21.276], [2.904, 1.606, 19.105], [2.926, 5.022, 19.143], [1.55, 6.81, 20.981], [0.257, 10.391, 17.006], [0.074, 3.306, 22.376], [0.345, 3.411, 17.029], [7.915, 8.558, 21.277], [1.23, 8.556, 22.798], [2.961, 8.525, 19.097], [9.226, 3.188, 14.694], [9.58, 6.773, 15.675], [0.168, 8.647, 12.042], [7.426, 1.069, 11.549], [4.656, 2.408, 12.346], [0.539, 0.68, 12.981], [7.522, 8.838, 15.235], [1.382, 8.869, 15.362], [2.901, 2.098, 14.319], [5.264, 10.254, 14.406], [9.471, 5.724, 14.176], [5.648, 10.275, 17.015], [2.832, 10.322, 17.248]]}, "run_times": ["melt and quench of 2 cells with the learned potential PET-MAD, 64 runs (157 atoms): 1,957 to 4,808 s each on 4 vCPUs (AMD EPYC, Intel Xeon).", "r²SCAN relaxation, 126 runs (157 atoms): 85 to 944 s each on 16 vCPUs (AMD EPYC, Intel Xeon).", "HSE06 single point, 4 runs (157 atoms): 383 to 562 s each on 16 vCPUs (AMD EPYC)."]}